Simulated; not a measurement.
{"formula": "Lu2Ta2O7", "space_group": "Fd-3m", "property": "Seebeck coefficient against doping and temperature", "of": {"carriers": "electrons"}, "method": {"name": "Boltzmann equation at a constant relaxation time, on HSE06's bands with spin–orbit coupling, as our own script fitted them to its levels and r²SCAN's", "program": "The DFT code and BoltzTraP2 26.3.1", "known_error": "In our tests on five undoped semimetals at 300 K, it had the wrong sign in two, and missed the measured coefficients by 8 to 79 μV/K, while it gave another, Fe₂VAl, a false gap of about 1 eV. In later tests with the DFT code on ScAs and WSi₂, whose bands overlap by over 1 eV, it had the right signs, and missed their small coefficients by up to 7 μV/K. Our only test on a doped crystal whose bands overlap by over 0.1 eV in r²SCAN was Cu₃SbSe₄, which is really a semiconductor, and there it missed measured coefficients by up to 370 μV/K."}, "notes": ["BoltzTraP2 interpolated the bands from 52 k-points that symmetry leaves distinct, and misses further points near the edges by about 2 meV.", "Each mass is that of one parabolic band with as many electrons and the same conductivity or Seebeck coefficient. Those are of the electrons alone, and count the undoped crystal's own among them.", "While one sign of carrier conducts, the coefficient depends on how the relaxation time changes with energy, and not on its length. The second set of values has scattering in proportion to the density of states, which in doped crystals missed measurements by more, nearly always falling short, and sometimes had the wrong sign. Among undoped semimetals it had the measured sign in CoSi, NbP, NbAs, TaAs and ScAs, but on r²SCAN's bands not in Fe₂VAl.", "Doping only moves the Fermi level in the static crystal's bands, which is crude at 10²¹ per cm³. Phonon drag and polarons are left out, and whether the crystal can be so doped or so heated isn't calculated."], "caution": "Some of these results are doubtful; see the notes after them.", "values": {"net_doping_per_cm3": [1e+18, 1e+19, 1e+20, 1e+21], "seebeck_coefficient_microvolt_per_K": {"300 K": [40, 33, -52, -58], "600 K": [26, 22, -14, -102], "900 K": [36, 34, 16, -92]}, "seebeck_coefficient_with_scattering_by_density_of_states_microvolt_per_K": {"300 K": [87, 83, 42, 5], "600 K": [109, 109, 111, 45], "900 K": [98, 98, 106, 113]}, "conductivity_over_relaxation_time_1e18_per_ohm_m_s": {"300 K": [4.5, 4.4, 4.4, 20], "600 K": [8.4, 8.3, 8.0, 17], "900 K": [13, 13, 12, 15]}, "undoped_seebeck_coefficient_microvolt_per_K": {"300 K": 41, "600 K": 26, "900 K": 36}, "undoped_seebeck_coefficient_with_scattering_by_density_of_states_microvolt_per_K": {"300 K": 87, "600 K": 109, "900 K": 98}, "undoped_conductivity_over_relaxation_time_1e18_per_ohm_m_s": {"300 K": 4.5, "600 K": 8.4, "900 K": 13}, "undoped_carriers_of_each_sign_per_cm3": {"300 K": 5.6e+19, "600 K": 1.2e+20, "900 K": 2.1e+20}, "fermi_level_above_the_conduction_band_bottom_eV": {"300 K": [0.06, 0.06, 0.09, 0.22], "600 K": [0.03, 0.04, 0.06, 0.19], "900 K": [-0.01, -0.01, 0.02, 0.14]}, "conductivity_mass_in_electron_masses": {"300 K": [0.89, 0.9, 0.99, 1.4], "600 K": [1.3, 1.3, 1.3, 1.8], "900 K": [1.9, 1.9, 1.9, 2.3]}, "seebeck_mass_in_electron_masses": {"300 K": [1.0, 1.1, 1.4, 2.0], "600 K": [1.7, 1.7, 1.8, 2.2], "900 K": [2.1, 2.1, 2.2, 2.4]}, "highest_power_factor_over_relaxation_time_1e10_W_per_m_K2_s": {"300 K": 8.7, "600 K": 17, "900 K": 13}, "doping_at_that_power_factor_per_cm3": {"300 K": 4e+20, "600 K": 1e+21, "900 K": 1e+21}, "seebeck_coefficient_at_that_power_factor_microvolt_per_K": {"300 K": -90, "600 K": -102, "900 K": -92}, "with_a_coefficient_of_at_least_100_microvolt_per_K": {"highest_power_factor_over_relaxation_time_1e10_W_per_m_K2_s": {"300 K": 8.2}, "doping_at_that_power_factor_per_cm3": {"300 K": 3e+20}, "seebeck_coefficient_at_that_power_factor_microvolt_per_K": {"300 K": -100}}, "overlap_of_these_bands_eV": 0.06}, "structure": {"origin_choice": 2, "cell": {"a": 10.145}, "sites": [["Lu", "16c", 0, 0, 0], ["Ta", "16d", 0.5, 0.5, 0.5], ["O", "8a", 0.125, 0.125, 0.125], ["O", "48f", 0.4015, 0.125, 0.125]], "relaxed_in": "r²SCAN", "starting_structure": "a guess, made by putting other elements into another crystal's structure, and relaxing or resizing it with learned potentials"}, "ground_state": {"method": "r²SCAN", "program": "dft", "energy_above_hull_meV_per_atom": 126, "magnetic_order": "none"}, "notes_on_the_results": {"notes": ["The bands are r²SCAN's, corrected by a fit to HSE06's own levels at 45 k-points. Near the edges the fit misses a point that is left out of it by about 10 meV, on average.", "The bands have an overlap of 0.06 eV, against an overlap of 0.17 eV in r²SCAN with spin–orbit coupling. A narrow gap or an overlap can change much with the method, and these results with it. HSE06 was made self-consistent on a thin k-mesh, which can widen a narrow gap by about 0.05 eV.", "Within 0.3 eV of their bottom, the conduction bands have minima at Γ (one valley).", "If the real crystal has a gap, even HSE06 may leave it too narrow or closed, since the structure was relaxed without one, which can move the bonds that set it.", "The undoped crystal's own electrons and holes change the coefficient by 10 μV/K or more up to 10²⁰ per cm³ at 300 K, up to 10²¹ at 600 K and up to 10²¹ at 900 K, and the second set's often at heavier doping and lower temperature too. Those values, of which some even have their sign reversed, hang on the overlap, and on giving electrons and holes the same relaxation time.", "The undoped values hang on the overlap, and the coefficient above all on the assumption that electrons and holes have the same relaxation time.", "The highest power factor is sought among the dopings of 10¹⁷ to 10²¹ per cm³ that give the coefficient the carriers' own sign, and leave the Fermi level within 0.5 eV of the overlap. At 600 and 900 K it is still rising at one of those limits. At 300 and 900 K its coefficient is under 100 μV/K in size, so the carriers' own conduction of heat would leave a poor thermoelectric.", "The remaining notes are on the crystal's structure and ground state.", "The ground state's bands, in r²SCAN, touch or overlap only slightly, and that functional can close a real gap."]}, "run_times": {"this_property": ["r²SCAN+SOC single point with band energies, 7 runs (22 atoms, 6×6×6 k-mesh): from 16 s (bands at 3 k-points) to 54 s (bands at 39 k-points) on 16 vCPUs (Intel Xeon), summing to 4.4 min.", "Gaussian-process model of a hybrid's correction to the bands, 4 runs: 1 to 2 s each on 4 vCPUs (AMD EPYC), summing to 5 s.", "HSE06+SOC single point with band energies, 7 runs (22 atoms, 16 k-points, bands at 6 k-points, light settings): 77 s to 2.7 min each on 32 vCPUs (Intel Xeon), summing to 13 min.", "BoltzTraP2, band interpolation and Boltzmann transport (22 atoms, 9 bands, 52 irreducible k-points): 4 s on 4 vCPUs (AMD EPYC).", "BoltzTraP2, band interpolation and search for valleys (22 atoms, 9 bands, 52 irreducible k-points): 2 s on 4 vCPUs (AMD EPYC).", "Together these used 7.9 vCPU-hours."]}}